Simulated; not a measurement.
{"defect": "N in place of O", "place": "1.2 Å into the amorphous Al₂O₃ from interface 1, amorphous InGa₃Zn₂O₈ under amorphous Al₂O₃", "stack": "amorphous Al₂O₃ on amorphous InGa₃Zn₂O₈", "series": ["N on the O site in a stack of amorphous Al₂O₃ on amorphous InGa₃Zn₂O₈, by its depth at interface 1, amorphous InGa₃Zn₂O₈ under amorphous Al₂O₃"], "model": "The clean cell has 270 atoms and is 11.0 × 11.0 Å in the plane. It repeats 14 Å of amorphous InGa₃Zn₂O₈ and 11 Å of amorphous Al₂O₃, with no vacuum. The periodic stack has 14 Å of amorphous InGa₃Zn₂O₈ and 11 Å of amorphous Al₂O₃, with two abrupt interfaces and no hydrogen. Both glasses were melted and quenched together, with walls to keep their cations from mixing, on the learned potential NEP89, and then annealed on the learned potential PET-MAD, while a restraint kept the layers from polarising along the normal. This one was chosen from 8 that r²SCAN relaxed, by their energies, gaps, built-in fields and odd coordinations. It was quenched as InGaZnO₄, and Ga then replaced half of the In, evenly in depth and on the sites with fewer neighbours. r²SCAN aged it by keeping whichever of 1022 local disturbances lowered it, and relaxed its atoms and its period at a fixed area. The glass rearranged on that replacement, with atoms moving by up to 2.2 Å, so a site may have other neighbours than in the InGaZnO₄ stack. It is one model of many possible local structures.", "method": "Plane-wave PAW DFT in our DFT code, with waves that fade out about a cutoff of 510 eV and end at 561, the one k-point (¼, ¼, ¼) and 0.01 eV of Gaussian smearing. The meta-GGA r²SCAN and the screened hybrid HSE06 each relaxed all the atoms, at a fixed lattice. The learned potential PET-MAD, which knows no charge, relaxed 52 starts near this site and proposed 14 forms. Rough neutral single points, and then the relaxed states' orbitals, suggested which charges could be stable with the Fermi level between about 0.0 and 4.5 eV on HSE06's scale below. No charge past ±4 was tried, nor past ±2 in a cell that differs from the clean one only by an O atom or an added H. This case is an exception, as its search went on to +5. r²SCAN relaxed the likeliest forms, and some that were built by rule, with the charge +2, +1, 0 or −1. In each charge that it held, it also relaxed any new form among the lowest two that another learned potential found from those forms and 32 or more distortions. That search had two rounds, whose starts and forms are counted together, repeats included. The second had more and other distortions, and handed up to twice as many forms to r²SCAN. In the end, in the model of the images, one Gaussian and its dipole were replaced, unless that gave a lower energy, by three Gaussian charges of either sign, at the defect's centre and 4 Å above and below it, which add up to its own and are fitted to the far atoms' potential. The forms were then ranked again. HSE06 relaxed the lowest of them and further starts, with the charge +5, +4, +3, +2, +1, 0 or −1. Each charge's lowest state was then solved again, in every functional, with a free spin and a search for lower electronic states. A charge counts only if it stays at the defect. Its periodic images are removed by this study's own solution of Komsa and Pasquarello's model, with a Gaussian charge and a fitted dipole between layers of calculated permittivity, lined up at the far atoms. As a check, HSE06 relaxed each state again in a cell of twice the area, without that search. A layer's band edges are calculated apart, in the same functional on a k-mesh, and lined up by the potential at its inner atoms. They are the bulk material's, and lack a thin layer's confinement, though a monolayer's are those of the lone sheet. A crystal's have r²SCAN's shift from spin–orbit coupling, which nothing else has, and a glass's lie in the tails of its bands. No energy has vibrations or temperature.", "known_errors": "Against 10 measured levels of dangling bonds at Si and SiC under SiO₂, HSE06 was 0.58 eV off on average (28% of the gap). That failed our check, as it did no better between like cases than predicting no change. On Si its +1/0 levels were on average 0.31 eV too low (28%), and its 0/−1 levels 0.13 eV too high (12%). On SiC those of a C adatom over a second-layer C, which may not be the measured centre, were 2.01 eV too high (62%). Against 46 measured levels of main-group defects in bulk crystals, placed in the middle of such stacks' channels, HSE06 gave a value for 43, and was 0.13 eV off on average (7% of the gap). That missed our marks, but beat predicting no change between like cases. Against 24 measured levels of transition metals placed likewise, HSE06 was 0.18 eV off on average (13% of the gap). That passed our check. Against 9 measured levels in insulators, which are less surely assigned, HSE06 gave a value for 7, and was 0.54 eV off on average (8% of the insulator's calculated gap), mostly too low. That missed our marks, but beat predicting no change between like cases. Against 36 measured valence offsets at insulators, HSE06 was 0.73 eV off on average (36% of their size), mostly too low. That missed our marks, but beat predicting no change between like cases. HSE06's isotropic hyperfine couplings were a median of 22% from 9 measured ones. That missed our marks, but beat predicting no change between like cases. A 4×4 k-mesh moved r²SCAN's formation energies of seven defects by up to 0.03 eV (about 1%) in a stack on Si that is 12 Å wide, and a Si vacancy's by 0.18 eV (about 5%) in one of 11 Å. The search for forms had one round unless the method says two, and it can miss a lower one, above all in a glass. After one round, a harder search put some charge over 0.1 eV lower in r²SCAN in 18 of 70 random defects, by 0.55 eV on average (19% of those formation energies) and up to 1.3. After two, a third round did so in 8 of 50 others, by 0.47 eV on average (23% of those formation energies) and up to 1.0. A state with fewer than two unpaired electrons had our DFT code's light search for lower electronic states, and its standard one lowered none of 180 such states. In 139 defects, VASP's r²SCAN levels on the same structures differed by 0.02 eV on average (0.8% of the first layer's HSE06 gap).", "notes": ["In HSE06 these atoms have left their sites in the clean stack, by up to 1.8 Å: in charge +5 and +4, Ga11, Al163, Al164 and O216; in charge +3, Ga11. The energies and levels of such a charge include that rearrangement.", "In HSE06's charge +5 and +4 the stack has rebonded well beyond the defect, and an atom over 5 Å away has moved by over 1 Å. Its energy and levels include that rearrangement.", "In a cell of twice the area, charge +2 relaxed to other bonds, which is part of its change there.", "In HSE06's charge +5, +4 and +1 the atoms that have moved or rebonded reach nearly or right across the cell, so that form may need its own periodic images. ", "In HSE06 the far atoms' potential fits the model of charge +5 poorly, so its correction is less sure.", "The defect may have further levels in its own layer's wider gap, since a charge whose orbital lies in the bands of amorphous InGa₃Zn₂O₈ can't be kept on it here.", "A level within about 1 eV of an edge of amorphous Al₂O₃ may be that of a carrier which the glass traps by itself, beside the defect.", "In HSE06 the valence band of amorphous Al₂O₃ reaches into the gap of amorphous InGa₃Zn₂O₈, to 0.28 eV, so a level or a Fermi level under that lies in that band."], "conventions": "Edges, levels and orbitals count from each functional's own valence edge of amorphous InGa₃Zn₂O₈, where that layer comes nearest to the defect. A formation energy has the Fermi level there, and exchanges atoms with N₂ molecules and O₂ molecules. Atoms keep their numbers in the clean stack. The near atoms' places count from the defect's centre, with z across the layers. Each is at its periodic image nearest that, so a bond may cross the cell's edge. An IAO charge is an atom's charge in our DFT code's intrinsic atomic orbitals. A distortion includes any shift of whole layers against each other, which so small a cell can exaggerate.", "the_site_in_the_clean_stack_in_HSE06": {"atoms": [{"atom": "O101", "bonds_angstrom": ["Al 1.808", "Al 1.842", "Ga 1.899"], "bond_angles_degrees": [97.6, 116.9, 138.9], "iao_charge": -0.86}]}, "band_edges_eV": {"HSE06": {"amorphous InGa₃Zn₂O₈": {"valence": 0.0, "conduction": 2.86}, "amorphous Al₂O₃": {"valence": 0.28, "conduction": 5.72}}, "HISS": {"amorphous InGa₃Zn₂O₈": {"valence": 0.0, "conduction": 3.81}, "amorphous Al₂O₃": {"valence": 0.22, "conduction": 6.73}}, "TASK": {"amorphous InGa₃Zn₂O₈": {"valence": 0.0, "conduction": 2.71}, "amorphous Al₂O₃": {"valence": 0.17, "conduction": 6.29}}, "r²SCAN": {"amorphous InGa₃Zn₂O₈": {"valence": 0.0, "conduction": 1.71}, "amorphous Al₂O₃": {"valence": 0.22, "conduction": 4.59}}}, "lowest held charges as the Fermi level rises through the gap of amorphous InGa₃Zn₂O₈": {"HSE06": ["+5", "+4", "+2", "+1", "0", "−1"], "HISS": ["+5", "+4", "+2", "+1", "0", "−1"], "TASK": ["+4", "+1", "0", "−1"]}, "charge_transition_levels": [{"charges": "+5/+4", "eV": {"HSE06": 1.24, "HISS": 1.71, "TASK": -0.07}, "against amorphous InGa₃Zn₂O₈": {"in the gap": ["HSE06", "HISS"], "under the valence edge": ["TASK"]}, "in_HSE06": {"both_charges_can_be_the_lowest": true, "mass_weighted_distortion_angstrom_root_u": 7.6, "note": "The two charges differ in their bonds, so the distortion and any relaxation energy include that rebonding, which may have a barrier.", "from the edges of amorphous InGa₃Zn₂O₈, eV": {"over_valence": 1.24, "under_conduction": 1.62}, "from the edges of amorphous Al₂O₃, eV": {"over_valence": 0.96, "under_conduction": 4.48}, "at the fixed atoms of charge +5": {"vertical_level_eV": 3.14, "relaxation_energy_eV": 1.9}}}, {"charges": "+4/+3", "eV": {"HSE06": 1.42, "HISS": 1.77, "TASK": 0.66}, "against amorphous InGa₃Zn₂O₈": {"in the gap": ["HSE06", "HISS", "TASK"]}, "in_HSE06": {"both_charges_can_be_the_lowest": false, "mass_weighted_distortion_angstrom_root_u": 13.9, "note": "The two charges differ in their bonds, so the distortion and any relaxation energy include that rebonding, which may have a barrier.", "note_on_the_distortion": "Its largest move is Al163's, about 6 Å from the defect, and may be a rearrangement of the stack's own. The atoms within 5 Å of the defect give 9.1 Å√u.", "from the edges of amorphous InGa₃Zn₂O₈, eV": {"over_valence": 1.42, "under_conduction": 1.44}, "from the edges of amorphous Al₂O₃, eV": {"over_valence": 1.14, "under_conduction": 4.3}, "at the fixed atoms of charge +4": {"vertical_level_eV": 3.11, "relaxation_energy_eV": 1.69}}}, {"charges": "+4/+2", "eV": {"HSE06": 1.29, "HISS": 1.76, "TASK": 0.6}, "against amorphous InGa₃Zn₂O₈": {"in the gap": ["HSE06", "HISS", "TASK"]}, "in_HSE06": {"both_charges_can_be_the_lowest": true, "mass_weighted_distortion_angstrom_root_u": 18.1, "note": "The two charges differ in their bonds, so the distortion and any relaxation energy include that rebonding, which may have a barrier.", "from the edges of amorphous InGa₃Zn₂O₈, eV": {"over_valence": 1.29, "under_conduction": 1.57}, "from the edges of amorphous Al₂O₃, eV": {"over_valence": 1.01, "under_conduction": 4.43}}}, {"charges": "+3/+2", "eV": {"HSE06": 1.16, "HISS": 1.75, "TASK": 0.54}, "against amorphous InGa₃Zn₂O₈": {"in the gap": ["HSE06", "HISS", "TASK"]}, "in_HSE06": {"both_charges_can_be_the_lowest": false, "mass_weighted_distortion_angstrom_root_u": 11.0, "note": "The two charges differ in their bonds, so the distortion and any relaxation energy include that rebonding, which may have a barrier.", "from the edges of amorphous InGa₃Zn₂O₈, eV": {"over_valence": 1.16, "under_conduction": 1.7}, "from the edges of amorphous Al₂O₃, eV": {"over_valence": 0.87, "under_conduction": 4.56}, "eV in a cell of twice the area": 0.97}}, {"charges": "+2/+1", "eV": {"HSE06": 1.44, "HISS": 2.04, "TASK": 0.55}, "against amorphous InGa₃Zn₂O₈": {"in the gap": ["HSE06", "HISS", "TASK"]}, "in_HSE06": {"both_charges_can_be_the_lowest": true, "mass_weighted_distortion_angstrom_root_u": 7.0, "note": "The two charges differ in their bonds, so the distortion and any relaxation energy include that rebonding, which may have a barrier.", "from the edges of amorphous InGa₃Zn₂O₈, eV": {"over_valence": 1.44, "under_conduction": 1.42}, "from the edges of amorphous Al₂O₃, eV": {"over_valence": 1.16, "under_conduction": 4.28}, "at the fixed atoms of charge +2": {"vertical_level_eV": 3.56, "relaxation_energy_eV": 2.12}}}, {"charges": "+1/0", "eV": {"HSE06": 1.95, "HISS": 2.26, "TASK": 0.62, "r²SCAN": 0.88}, "against amorphous InGa₃Zn₂O₈": {"in the gap": ["HSE06", "HISS", "TASK", "r²SCAN"]}, "in_HSE06": {"both_charges_can_be_the_lowest": true, "mass_weighted_distortion_angstrom_root_u": 15.4, "note": "The two charges differ in their bonds, so the distortion and any relaxation energy include that rebonding, which may have a barrier.", "from the edges of amorphous InGa₃Zn₂O₈, eV": {"over_valence": 1.95, "under_conduction": 0.91}, "from the edges of amorphous Al₂O₃, eV": {"over_valence": 1.67, "under_conduction": 3.77}}}, {"charges": "0/−1", "eV": {"HSE06": 1.99, "HISS": 2.71, "TASK": 0.99, "r²SCAN": 1.14}, "against amorphous InGa₃Zn₂O₈": {"in the gap": ["HSE06", "HISS", "TASK", "r²SCAN"]}, "in_HSE06": {"both_charges_can_be_the_lowest": true, "note": "The two charges differ in their bonds, so the distortion and any relaxation energy include that rebonding, which may have a barrier.", "from the edges of amorphous InGa₃Zn₂O₈, eV": {"over_valence": 1.99, "under_conduction": 0.87}, "from the edges of amorphous Al₂O₃, eV": {"over_valence": 1.71, "under_conduction": 3.73}, "at the fixed atoms of charge 0": {"vertical_level_eV": 3.3, "relaxation_energy_eV": 1.31}, "at the fixed atoms of charge −1": {"vertical_level_eV": 0.67, "relaxation_energy_eV": 1.33}, "eV in a cell of twice the area": 2.01}}], "U = E(q+1) + E(q−1) − 2E(q), in eV, by q": {"+4": {"HSE06": 0.18, "HISS": 0.06, "TASK": 0.72}, "+3": {"HSE06": -0.26, "HISS": -0.02, "TASK": -0.11}, "+2": {"HSE06": 0.28, "HISS": 0.29, "TASK": 0.0}, "+1": {"HSE06": 0.51, "HISS": 0.21, "TASK": 0.08}, "0": {"HSE06": 0.04, "HISS": 0.45, "TASK": 0.37, "r²SCAN": 0.26}}, "charge_states": [{"charge": "+5", "formation_energy_eV": {"HSE06": -2.23, "HISS": -4.48}, "in_HSE06": {"net_spin_moment_mu_B": 0, "atoms": [{"atom": "N271", "bonds_angstrom": {"O216": 1.197, "O240": 1.31}, "bond_angles_degrees": [110.2], "iao_charge": 0.36}, {"atom": "Ga11", "bonds_angstrom": {"O193": 1.802, "O106": 1.895, "O70": 1.931, "O264": 1.946}, "bond_angles_degrees": [96.9, 97.8, 100.1, 113.8, 118.3, 130.9], "iao_charge": 1.11, "iao_charge_in_the_clean_stack": 1.08}, {"atom": "O216", "bonds_angstrom": {"N271": 1.197}, "iao_charge": -0.31, "iao_charge_in_the_clean_stack": -0.98}, {"atom": "In31", "bonds_angstrom": {"O112": 2.103, "O130": 2.124, "O206": 2.153, "O70": 2.185, "O117": 2.233}, "iao_charge": 1.28, "iao_charge_in_the_clean_stack": 1.26}, {"atom": "O106", "bonds_angstrom": {"Al179": 1.894, "Ga11": 1.895, "Ga25": 2.133}, "bond_angles_degrees": [103.9, 112.7, 141.2], "iao_charge": -0.8, "iao_charge_in_the_clean_stack": -0.79}, {"atom": "In36", "bonds_angstrom": {"O75": 2.06, "O261": 2.11, "O242": 2.137, "O206": 2.247, "O245": 2.268}, "iao_charge": 1.23, "iao_charge_in_the_clean_stack": 1.21}, {"atom": "O70", "bonds_angstrom": {"Ga11": 1.931, "Ga39": 1.965, "In31": 2.185}, "bond_angles_degrees": [99.0, 99.9, 145.3], "iao_charge": -0.83, "iao_charge_in_the_clean_stack": -0.92}, {"atom": "Zn43", "bonds_angstrom": {"O104": 1.867, "O193": 1.872, "O245": 1.939}, "bond_angles_degrees": [100.1, 123.1, 127.0], "iao_charge": 1.52, "iao_charge_in_the_clean_stack": 1.52}], "new_bonds_angstrom": {"Ga11–O70": 1.93, "Ga11–O264": 1.95, "Zn47–O204": 2.07, "O73–Al151": 1.96, "O97–Al187": 1.95, "O98–Al182": 1.96, "O111–Al163": 2.11, "O115–Al178": 1.82, "O139–Al141": 2.16, "Al150–O236": 1.95, "Al157–O230": 1.88, "Al163–O233": 1.85, "Al163–O250": 2.14, "Al164–O202": 1.76, "Al178–O225": 2.26, "Al190–O211": 1.89, "O216–N271": 1.2, "O240–N271": 1.31}, "broken_bonds_angstrom": {"Ga11–O216": 2.97, "In31–O106": 2.6, "In36–O70": 3.18, "Zn43–O70": 2.56, "Zn47–O216": 2.31, "Al145–O211": 2.72, "Al153–O240": 3.01, "Al157–O260": 2.43, "Al163–O202": 3.79, "Al172–O240": 2.53, "Al179–O216": 3.48, "Al180–O230": 2.87, "Al187–O249": 2.46}, "largest_move_of_a_host_atom_angstrom": {"within 5 Å": 1.75, "beyond": 1.63}, "localised_orbitals": [{"eV": 2.6, "spin": "both", "filling": 0.0, "share_on_the_near_atoms": 0.97, "largest_shares": {"N271": 0.5, "O216": 0.29, "O240": 0.12}}], "included_correction_for_periodic_images_eV": 1.9, "near_atoms_angstrom": {"N271": [-0.8, 0.8, 0.04], "O216": [-0.65, 0.96, -1.13], "O240": [-1.69, 1.65, 0.5], "O106": [2.34, 0.63, -1.36], "O262": [0.4, -2.55, 1.14], "Ga11": [1.47, -0.7, -2.39], "O122": [2.74, -1.0, 0.83], "Al178": [1.89, -2.38, 0.19], "O264": [1.35, -2.43, -1.51], "O193": [-0.17, -0.73, -3.14], "O137": [-1.27, 0.72, 3.02], "O61": [-3.18, -0.48, 0.99], "Al183": [2.48, -0.15, 2.36], "Al164": [-1.36, 2.25, 2.22], "O199": [1.1, -0.8, 3.16], "O215": [0.13, 3.03, 1.79], "Zn47": [-2.2, 2.65, -1.34], "Al179": [2.47, 2.51, -1.18], "Ga25": [4.0, -0.4, -0.49], "O70": [2.56, -0.55, -3.98], "O112": [2.53, 2.89, -2.87], "Zn43": [0.3, -1.38, -4.84], "In31": [3.69, 1.25, -3.49], "O117": [4.78, -0.18, -2.16], "O104": [-0.35, -2.98, -5.53], "O245": [0.47, -0.35, -6.47], "O130": [-5.47, 2.15, -2.92], "Ga39": [3.89, -1.45, -5.11], "O75": [1.46, 2.53, -6.11], "O206": [3.98, 1.75, -5.56], "In36": [2.37, 0.83, -6.83], "O261": [3.19, -1.12, -6.78], "O242": [3.2, 1.47, -8.69]}}, "higher_forms_without_the_electronic_search": {"HSE06": [{"eV_higher": 0.47, "net_spin_moment_mu_B": 0, "new_bonds_angstrom": {"Ga11–O70": 1.93, "Ga11–O264": 1.93, "Zn47–O204": 2.12, "Zn59–O90": 2.28, "O73–Al151": 2.04, "O97–Al187": 1.95, "O98–Al182": 2.01, "O115–Al178": 1.8, "O139–Al141": 2.07, "Al150–O236": 1.85, "Al157–O230": 1.98, "Al164–O202": 1.91, "O199–N271": 1.41, "O216–N271": 1.17}, "broken_bonds_angstrom": {"Ga11–O216": 3.34, "In31–O106": 2.59, "In36–O70": 3.21, "Zn43–O70": 2.52, "Zn47–O216": 3.84, "Al141–O219": 2.72, "Al150–O199": 3.24, "Al179–O216": 3.65, "Al180–O230": 2.68, "Al187–O249": 2.49}}]}}, {"charge": "+4", "formation_energy_eV": {"HSE06": -0.99, "HISS": -2.77}, "in_HSE06": {"net_spin_moment_mu_B": 1, "atoms": [{"atom": "N271", "bonds_angstrom": {"O216": 1.14}, "iao_charge": 0.18}, {"atom": "O216", "bonds_angstrom": {"N271": 1.14}, "iao_charge": -0.08, "iao_charge_in_the_clean_stack": -0.98}, {"atom": "Ga11", "bonds_angstrom": {"O193": 1.826, "O106": 1.883, "O264": 1.902, "O70": 1.921}, "bond_angles_degrees": [98.2, 98.6, 99.3, 116.3, 120.7, 124.1], "iao_charge": 1.07, "iao_charge_in_the_clean_stack": 1.08}, {"atom": "In36", "bonds_angstrom": {"O75": 2.064, "O261": 2.114, "O242": 2.135, "O206": 2.228, "O245": 2.255}, "iao_charge": 1.22, "iao_charge_in_the_clean_stack": 1.21}, {"atom": "O70", "bonds_angstrom": {"Ga11": 1.921, "Ga39": 1.973, "In31": 2.22}, "bond_angles_degrees": [96.2, 99.1, 143.1], "iao_charge": -0.84, "iao_charge_in_the_clean_stack": -0.92}, {"atom": "Zn43", "bonds_angstrom": {"O104": 1.878, "O193": 1.905, "O245": 1.945}, "bond_angles_degrees": [97.3, 122.7, 128.9], "iao_charge": 1.52, "iao_charge_in_the_clean_stack": 1.52}, {"atom": "Zn47", "bonds_angstrom": {"O246": 1.877, "O240": 1.932, "O204": 2.107, "O226": 2.239}, "bond_angles_degrees": [72.3, 73.9, 103.5, 109.4, 128.7, 175.8], "iao_charge": 1.54, "iao_charge_in_the_clean_stack": 1.55}, {"atom": "Al145", "bonds_angstrom": {"O199": 1.742, "O137": 1.778, "O71": 1.78, "O219": 1.789}, "bond_angles_degrees": [90.4, 90.7, 105.6, 114.4, 116.4, 137.2], "iao_charge": 1.35, "iao_charge_in_the_clean_stack": 1.32}], "new_bonds_angstrom": {"Ga11–O70": 1.92, "Ga11–O264": 1.9, "Zn47–O204": 2.11, "O73–Al151": 1.99, "O97–Al187": 1.95, "O98–Al182": 1.98, "O111–Al163": 2.25, "O115–Al178": 1.82, "Al150–O236": 1.95, "Al157–O230": 1.87, "Al163–O233": 1.85, "Al163–O250": 2.15, "Al164–O202": 1.81, "Al190–O211": 1.92, "O216–N271": 1.14}, "broken_bonds_angstrom": {"Ga11–O216": 3.13, "In36–O70": 3.15, "Zn43–O70": 2.43, "Zn47–O216": 2.4, "Al145–O211": 2.73, "Al150–O199": 2.31, "Al163–O202": 3.61, "Al179–O216": 2.99, "Al180–O230": 2.8, "Al187–O249": 2.5}, "largest_move_of_a_host_atom_angstrom": {"within 5 Å": 1.68, "beyond": 1.58}, "hirshfeld_spins": {"N271": 0.6, "O216": 0.31}, "hyperfine_couplings_MHz": [{"atom": "O216", "isotope": "O-17", "isotropic": -21.8, "principal_values": [-143.1, 33.3, 44.2]}, {"atom": "N271", "isotope": "N-14", "isotropic": 17.2, "principal_values": [-23.3, -20.6, 95.6]}, {"atom": "Ga11", "isotope": "Ga-69", "isotropic": -6.4, "principal_values": [-8.1, -7.7, -3.5]}, {"atom": "Zn47", "isotope": "Zn-67", "isotropic": 4.0, "principal_values": [2.4, 3.1, 6.4]}], "localised_orbitals": [{"eV": -0.63, "spin": "up", "filling": 1.0, "share_on_the_near_atoms": 0.78, "largest_shares": {"N271": 0.41, "O216": 0.27}}, {"eV": 2.27, "spin": "up", "filling": 0.0, "share_on_the_near_atoms": 0.97, "largest_shares": {"N271": 0.56, "O216": 0.34}}, {"eV": 2.68, "spin": "down", "filling": 0.0, "share_on_the_near_atoms": 0.94, "largest_shares": {"N271": 0.55, "O216": 0.31}}, {"eV": 3.37, "spin": "down", "filling": 0.0, "share_on_the_near_atoms": 0.95, "largest_shares": {"N271": 0.55, "O216": 0.27}}], "included_correction_for_periodic_images_eV": 1.28, "near_atoms_angstrom": {"N271": [-0.38, 0.12, -0.61], "O216": [-0.22, 1.23, -0.79], "O262": [0.39, -2.51, 1.13], "O106": [2.39, 0.61, -1.44], "Ga11": [1.55, -0.78, -2.4], "Al178": [1.89, -2.37, 0.21], "O122": [2.77, -0.99, 0.8], "O193": [-0.15, -0.69, -3.06], "O240": [-2.36, 2.09, 0.59], "O264": [1.42, -2.46, -1.51], "O137": [-1.26, 0.73, 2.9], "O61": [-3.13, -0.48, 0.98], "O199": [1.13, -0.73, 3.1], "Al164": [-1.44, 2.27, 2.09], "O215": [0.14, 2.97, 1.7], "Al183": [2.53, -0.11, 2.32], "Zn47": [-2.17, 2.55, -1.28], "Al145": [0.01, 0.22, 4.04], "O204": [-3.98, 1.49, -1.11], "O226": [-1.47, 4.3, -0.07], "O246": [-1.94, 3.12, -3.05], "O70": [2.54, -0.62, -4.04], "Zn43": [0.34, -1.31, -4.8], "In31": [3.64, 1.23, -3.47], "O71": [0.76, 1.5, 5.02], "O219": [0.16, -0.94, 5.4], "O104": [-0.33, -2.91, -5.52], "O245": [0.47, -0.32, -6.46], "Ga39": [3.93, -1.48, -5.14], "O75": [1.47, 2.53, -6.12], "O206": [3.98, 1.72, -5.56], "In36": [2.38, 0.82, -6.83], "O261": [3.2, -1.13, -6.81], "O242": [3.2, 1.48, -8.69]}}}, {"charge": "+3", "formation_energy_eV": {"HSE06": 0.43, "HISS": -1.0}, "in_HSE06": {"net_spin_moment_mu_B": 2, "atoms": [{"atom": "N271", "bonds_angstrom": {"O216": 1.242, "Al164": 1.98}, "bond_angles_degrees": [114.0], "iao_charge": -0.12}, {"atom": "O216", "bonds_angstrom": {"N271": 1.242, "Al179": 2.037}, "bond_angles_degrees": [125.0], "iao_charge": -0.27, "iao_charge_in_the_clean_stack": -0.98}, {"atom": "Ga11", "bonds_angstrom": {"O193": 1.812, "O106": 1.862, "O264": 1.898, "O70": 1.946}, "bond_angles_degrees": [96.5, 98.3, 99.3, 113.7, 121.0, 129.2], "iao_charge": 1.09, "iao_charge_in_the_clean_stack": 1.08}, {"atom": "In36", "bonds_angstrom": {"O75": 2.063, "O261": 2.111, "O242": 2.136, "O206": 2.227, "O245": 2.251}, "iao_charge": 1.22, "iao_charge_in_the_clean_stack": 1.21}, {"atom": "O70", "bonds_angstrom": {"Ga11": 1.946, "Ga39": 1.967, "In31": 2.225}, "bond_angles_degrees": [95.5, 98.3, 144.3], "iao_charge": -0.85, "iao_charge_in_the_clean_stack": -0.92}, {"atom": "Zn43", "bonds_angstrom": {"O104": 1.882, "O193": 1.903, "O245": 1.944}, "bond_angles_degrees": [96.6, 121.9, 129.2], "iao_charge": 1.52, "iao_charge_in_the_clean_stack": 1.52}, {"atom": "Zn47", "bonds_angstrom": {"O246": 1.856, "O240": 1.971, "O204": 2.082, "O226": 2.287}, "bond_angles_degrees": [69.7, 74.3, 100.5, 112.2, 128.5, 170.1], "iao_charge": 1.55, "iao_charge_in_the_clean_stack": 1.55}, {"atom": "Al180", "bonds_angstrom": {"O268": 1.794, "O259": 1.857, "O254": 1.859, "O226": 1.873, "O260": 2.02}, "iao_charge": 1.31, "iao_charge_in_the_clean_stack": 1.29}], "new_bonds_angstrom": {"Ga11–O70": 1.95, "Ga11–O264": 1.9, "Zn47–O204": 2.08, "Zn59–O90": 2.26, "O98–Al182": 2.03, "O115–Al178": 1.82, "Al150–O236": 2.21, "Al157–O230": 1.98, "Al164–N271": 1.98, "O216–N271": 1.24}, "broken_bonds_angstrom": {"Ga11–O216": 3.24, "In36–O70": 3.16, "Zn43–O70": 2.4, "Zn47–O216": 2.67, "Al180–O230": 2.67}, "largest_move_of_a_host_atom_angstrom": {"within 5 Å": 1.67, "beyond": 0.38}, "hirshfeld_spins": {"N271": 1.16, "O216": 0.6}, "hyperfine_couplings_MHz": [{"atom": "O216", "isotope": "O-17", "isotropic": -34.1, "principal_values": [-74.2, -48.6, 20.5]}, {"atom": "N271", "isotope": "N-14", "isotropic": 31.0, "principal_values": [-4.9, 43.7, 54.2]}, {"atom": "Al164", "isotope": "Al-27", "isotropic": 38.6, "principal_values": [32.4, 33.0, 50.5]}, {"atom": "Al179", "isotope": "Al-27", "isotropic": 17.6, "principal_values": [15.1, 15.1, 22.7]}], "localised_orbitals": [{"eV": -0.8, "spin": "up", "filling": 1.0, "share_on_the_near_atoms": 0.68, "largest_shares": {"N271": 0.38, "O216": 0.22}}, {"eV": 3.04, "spin": "down", "filling": 0.0, "share_on_the_near_atoms": 0.88, "largest_shares": {"N271": 0.45, "O216": 0.27}}, {"eV": 3.52, "spin": "down", "filling": 0.0, "share_on_the_near_atoms": 0.95, "largest_shares": {"N271": 0.58, "O216": 0.22}}], "included_correction_for_periodic_images_eV": 0.58, "near_atoms_angstrom": {"N271": [-0.05, 1.04, -0.4], "Al164": [-0.88, 1.67, 1.28], "O216": [0.39, 1.96, -1.12], "O137": [-1.09, 0.59, 2.55], "O262": [0.38, -2.57, 1.22], "O106": [2.51, 0.5, -1.43], "Ga11": [1.55, -0.8, -2.36], "Al178": [1.88, -2.37, 0.27], "O122": [2.76, -1.02, 0.89], "O193": [-0.13, -0.71, -3.05], "O264": [1.42, -2.46, -1.45], "O240": [-2.37, 2.21, 0.57], "O61": [-3.14, -0.32, 0.92], "O215": [0.23, 2.97, 1.53], "Al183": [2.49, -0.14, 2.41], "O199": [1.1, -0.8, 3.24], "Zn47": [-2.2, 2.54, -1.37], "Al179": [2.35, 2.51, -1.21], "O259": [-2.09, -3.08, -0.11], "O204": [-4.0, 1.52, -1.13], "O226": [-1.41, 4.33, -0.19], "O260": [0.18, -4.79, -0.2], "O70": [2.54, -0.64, -4.03], "O246": [-1.97, 3.15, -3.11], "Zn43": [0.37, -1.32, -4.78], "In31": [3.66, 1.19, -3.44], "Al180": [-1.81, -4.87, -0.53], "O268": [-2.05, -4.96, -2.3], "O104": [-0.32, -2.91, -5.51], "O254": [-3.45, -5.43, 0.14], "O245": [0.47, -0.33, -6.45], "Ga39": [3.93, -1.48, -5.14], "O75": [1.47, 2.52, -6.14], "O206": [3.97, 1.7, -5.56], "In36": [2.38, 0.8, -6.84], "O261": [3.2, -1.14, -6.8], "O242": [3.21, 1.46, -8.69]}}, "change of HSE06's formation energy in a cell of twice the area, eV": 0.07}, {"charge": "+2", "in_HSE06": {"net_spin_moment_mu_B": 1, "atoms": [{"atom": "N271", "bonds_angstrom": {"O216": 1.352, "Al164": 1.943, "Ga11": 1.998}, "bond_angles_degrees": [99.0, 101.7, 158.4], "iao_charge": -0.32}, {"atom": "O216", "bonds_angstrom": {"N271": 1.352, "Al179": 1.96}, "bond_angles_degrees": [122.4], "iao_charge": -0.46, "iao_charge_in_the_clean_stack": -0.98}, {"atom": "Ga11", "bonds_angstrom": {"O193": 1.802, "O106": 1.872, "O264": 1.933, "N271": 1.998}, "bond_angles_degrees": [88.5, 98.0, 106.6, 111.7, 127.4, 127.9], "iao_charge": 1.06, "iao_charge_in_the_clean_stack": 1.08}, {"atom": "Zn47", "bonds_angstrom": {"O246": 1.853, "O240": 1.948, "O204": 2.188, "O226": 2.237}, "bond_angles_degrees": [71.4, 72.7, 101.3, 108.4, 125.3, 170.6], "iao_charge": 1.55, "iao_charge_in_the_clean_stack": 1.55}, {"atom": "Al180", "bonds_angstrom": {"O268": 1.793, "O254": 1.856, "O259": 1.859, "O226": 1.868, "O260": 2.028}, "iao_charge": 1.31, "iao_charge_in_the_clean_stack": 1.29}, {"atom": "O230", "bonds_angstrom": {"Al147": 1.785, "Al163": 1.804, "Al157": 1.953}, "bond_angles_degrees": [84.4, 117.5, 147.5], "iao_charge": -0.89, "iao_charge_in_the_clean_stack": -0.91}], "new_bonds_angstrom": {"Ga11–O264": 1.93, "Ga11–N271": 2.0, "Zn47–O204": 2.19, "O98–Al182": 2.04, "O115–Al178": 1.8, "Al150–O236": 2.23, "Al157–O230": 1.95, "Al164–N271": 1.94, "O216–N271": 1.35}, "broken_bonds_angstrom": {"Ga11–O216": 2.63, "Zn47–O216": 2.59, "Al180–O230": 2.64}, "largest_move_of_a_host_atom_angstrom": {"within 5 Å": 1.24, "beyond": 0.44}, "hirshfeld_spins": {"N271": 0.62, "O216": 0.26}, "hyperfine_couplings_MHz": [{"atom": "O216", "isotope": "O-17", "isotropic": -35.8, "principal_values": [-130.3, 9.9, 13.0]}, {"atom": "Ga11", "isotope": "Ga-69", "isotropic": -107.2, "principal_values": [-113.3, -105.5, -102.7]}, {"atom": "N271", "isotope": "N-14", "isotropic": 31.8, "principal_values": [-5.9, -3.7, 104.9]}, {"atom": "Al179", "isotope": "Al-27", "isotropic": 27.5, "principal_values": [24.0, 24.2, 34.4]}], "localised_orbitals": [{"eV": 3.01, "spin": "down", "filling": 0.0, "share_on_the_near_atoms": 0.96, "largest_shares": {"N271": 0.58, "O216": 0.23}}], "included_correction_for_periodic_images_eV": 0.34, "near_atoms_angstrom": {"N271": [0.06, 0.85, -0.42], "Ga11": [0.93, -0.48, -1.62], "Al164": [-0.81, 1.55, 1.17], "O216": [0.43, 2.02, -0.98], "O137": [-1.09, 0.55, 2.52], "O262": [0.34, -2.6, 1.31], "O264": [1.25, -2.36, -1.29], "O106": [2.51, 0.52, -1.51], "O122": [2.68, -0.98, 0.86], "Al178": [1.84, -2.41, 0.37], "O193": [-0.15, -0.66, -3.06], "O240": [-2.34, 2.16, 0.54], "O215": [0.22, 2.92, 1.52], "O61": [-3.16, -0.36, 0.9], "Al183": [2.48, -0.14, 2.41], "O199": [1.1, -0.81, 3.25], "Zn47": [-2.08, 2.52, -1.36], "Al147": [-1.35, -2.93, 1.5], "Al179": [2.31, 2.52, -1.24], "O259": [-2.11, -3.1, -0.09], "O204": [-4.01, 1.51, -1.14], "O226": [-1.43, 4.31, -0.19], "Al157": [0.74, -4.29, 1.82], "O260": [0.16, -4.81, -0.15], "O246": [-1.94, 3.15, -3.09], "O230": [-1.17, -4.63, 2.04], "Al180": [-1.83, -4.89, -0.5], "O268": [-2.08, -4.97, -2.28], "O254": [-3.48, -5.47, 0.13], "Al163": [-2.49, -5.32, 3.06]}}, "change of HSE06's formation energy in a cell of twice the area, eV": -0.12}, {"charge": "+1", "formation_energy_eV": {"HSE06": 3.03, "HISS": 2.8, "r²SCAN": 4.04}, "in_HSE06": {"net_spin_moment_mu_B": 0, "atoms": [{"atom": "N271", "bonds_angstrom": {"O216": 1.492, "Al164": 1.94, "Ga11": 1.99, "Zn47": 2.06}, "bond_angles_degrees": [88.7, 90.8, 100.1, 103.6, 124.7, 138.0], "iao_charge": -0.69}, {"atom": "Ga11", "bonds_angstrom": {"O193": 1.812, "O106": 1.868, "N271": 1.99, "O264": 2.065}, "bond_angles_degrees": [91.6, 95.4, 105.0, 105.6, 128.0, 136.5], "iao_charge": 1.05, "iao_charge_in_the_clean_stack": 1.08}, {"atom": "O216", "bonds_angstrom": {"N271": 1.492, "Al179": 1.844, "Al192": 1.981}, "bond_angles_degrees": [96.6, 121.9, 127.8], "iao_charge": -0.56, "iao_charge_in_the_clean_stack": -0.98}, {"atom": "Zn47", "bonds_angstrom": {"O246": 1.947, "N271": 2.06, "O240": 2.07, "O204": 2.128}, "bond_angles_degrees": [72.2, 82.4, 103.3, 122.1, 130.7, 141.3], "iao_charge": 1.53, "iao_charge_in_the_clean_stack": 1.55}, {"atom": "O226", "bonds_angstrom": {"Al192": 1.779, "Al180": 1.844, "Al153": 1.897}, "bond_angles_degrees": [96.6, 108.0, 136.4], "iao_charge": -0.92, "iao_charge_in_the_clean_stack": -0.97}, {"atom": "O98", "bonds_angstrom": {"Al157": 1.791, "Al174": 1.913, "Al154": 1.949, "Al182": 1.949}, "bond_angles_degrees": [90.7, 92.1, 95.5, 102.3, 116.4, 160.2], "iao_charge": -0.89, "iao_charge_in_the_clean_stack": -0.9}, {"atom": "Al192", "bonds_angstrom": {"O226": 1.779, "O62": 1.816, "O215": 1.867, "O216": 1.981, "O260": 2.016}, "iao_charge": 1.29, "iao_charge_in_the_clean_stack": 1.3}, {"atom": "Al180", "bonds_angstrom": {"O268": 1.803, "O226": 1.844, "O254": 1.846, "O259": 1.877, "O260": 2.052}, "iao_charge": 1.31, "iao_charge_in_the_clean_stack": 1.29}], "new_bonds_angstrom": {"Ga11–O264": 2.06, "Ga11–N271": 1.99, "Zn47–O204": 2.13, "Zn47–N271": 2.06, "O98–Al182": 1.95, "O115–Al178": 1.8, "Al157–O230": 1.93, "Al164–N271": 1.94, "Al192–O216": 1.98, "O216–N271": 1.49}, "broken_bonds_angstrom": {"Ga11–O216": 2.75, "Zn47–O216": 2.56, "Zn47–O226": 2.56, "O98–Al192": 2.61, "Al180–O230": 2.62}, "largest_move_of_a_host_atom_angstrom": {"within 5 Å": 1.16, "beyond": 0.49}, "localised_orbitals": [{"eV": 0.11, "spin": "both", "filling": 1.0, "share_on_the_near_atoms": 0.88, "largest_shares": {"N271": 0.4, "O216": 0.27, "Zn47": 0.07}}], "included_correction_for_periodic_images_eV": 0.09, "near_atoms_angstrom": {"N271": [-0.21, 1.18, -0.68], "Ga11": [0.79, -0.27, -1.6], "Al164": [-0.79, 1.62, 1.12], "O216": [0.56, 2.41, -1.02], "O137": [-1.05, 0.58, 2.46], "O264": [1.17, -2.28, -1.27], "O106": [2.45, 0.58, -1.5], "O262": [0.3, -2.62, 1.31], "O122": [2.67, -0.95, 0.86], "Al178": [1.77, -2.35, 0.39], "Zn47": [-1.95, 2.03, -1.39], "O193": [-0.18, -0.66, -3.08], "O240": [-2.39, 2.16, 0.63], "O61": [-3.15, -0.38, 0.88], "O215": [0.25, 3.01, 1.46], "Al183": [2.51, -0.08, 2.39], "O199": [1.12, -0.78, 3.21], "Al179": [2.38, 2.58, -1.24], "O259": [-2.13, -3.11, -0.1], "Al192": [0.29, 4.11, -0.05], "Al154": [1.86, 3.17, 2.21], "O204": [-3.98, 1.46, -1.13], "O226": [-1.47, 4.28, -0.28], "O62": [2.07, 4.22, -0.37], "Al157": [0.69, -4.36, 1.77], "O246": [-1.99, 3.09, -3.03], "O260": [0.17, -4.88, -0.12], "Al153": [-3.03, 3.85, 0.7], "Al180": [-1.84, -4.93, -0.5], "O98": [1.55, 5.09, 2.03], "O268": [-2.07, -4.96, -2.28], "Al182": [3.05, 5.24, 0.79], "O254": [-3.49, -5.47, 0.13], "Al174": [1.9, -5.49, 3.86]}}, "higher_forms_without_the_electronic_search": {"r²SCAN": [{"eV_higher": 1.18, "net_spin_moment_mu_B": 0, "new_bonds_angstrom": {"Ga11–N271": 1.92, "Zn44–N271": 2.11, "Zn47–O204": 2.14, "O98–Al182": 2.04, "O115–Al178": 2.01, "Al157–O230": 2.05, "Al164–O216": 1.79, "Al178–N271": 1.9, "O264–N271": 1.58}, "broken_bonds_angstrom": {"Zn44–O253": 2.98, "Zn47–O226": 2.55, "Al179–O216": 3.35, "Al180–O230": 2.62}}, {"eV_higher": 1.29, "net_spin_moment_mu_B": 0, "new_bonds_angstrom": {"Ga11–O264": 1.97, "Ga11–N271": 2.0, "Al164–N271": 1.91, "Al178–N271": 2.05, "O216–N271": 1.62}, "broken_bonds_angstrom": {"Ga11–O216": 2.32}}]}}, {"charge": "0", "formation_energy_eV": {"HSE06": 4.98, "HISS": 5.05, "r²SCAN": 4.93}, "in_HSE06": {"net_spin_moment_mu_B": 1, "atoms": [{"atom": "N271", "bonds_angstrom": {"Al178": 1.891, "Al164": 1.924, "Ga11": 1.927}, "bond_angles_degrees": [97.1, 118.1, 140.2], "iao_charge": -0.7}], "new_bonds_angstrom": {"Ga11–N271": 1.93, "Al164–N271": 1.92, "Al178–N271": 1.89}, "largest_move_of_a_host_atom_angstrom": {"within 5 Å": 0.11, "beyond": 0.04}, "hirshfeld_spins": {"N271": 0.78}, "hyperfine_couplings_MHz": [{"atom": "Ga11", "isotope": "Ga-69", "isotropic": -109.5, "principal_values": [-114.9, -111.7, -102.0]}, {"atom": "N271", "isotope": "N-14", "isotropic": 25.5, "principal_values": [-14.8, -13.9, 105.1]}, {"atom": "Al178", "isotope": "Al-27", "isotropic": -30.2, "principal_values": [-31.2, -30.5, -28.8]}, {"atom": "Al164", "isotope": "Al-27", "isotropic": -28.5, "principal_values": [-30.3, -29.1, -26.3]}], "localised_orbitals": [{"eV": 2.77, "spin": "down", "filling": 0.0, "share_on_the_near_atoms": 0.94, "largest_shares": {"N271": 0.73}}], "included_correction_for_periodic_images_eV": 0.0, "near_atoms_angstrom": {"N271": [0.0, 0.0, 0.0], "Al178": [0.98, -1.61, 0.16], "Al164": [-0.78, 1.37, 1.1], "Ga11": [0.64, 0.49, -1.75], "O216": [0.47, 2.32, -1.51], "O122": [2.54, -1.0, 0.76], "O137": [-1.19, 0.62, 2.59], "O264": [1.04, -2.4, -1.38], "O262": [0.24, -2.61, 1.38], "O106": [2.49, 0.73, -1.54], "O240": [-2.26, 2.08, 0.39], "O215": [0.3, 2.76, 1.36], "O193": [-0.22, -0.36, -3.11], "O61": [-3.2, -0.41, 0.91], "Zn47": [-1.4, 2.75, -1.35], "Al183": [2.48, -0.16, 2.33], "O199": [1.06, -0.76, 3.19]}}, "change of HSE06's formation energy in a cell of twice the area, eV": -0.01, "higher_forms_without_the_electronic_search": {"r²SCAN": [{"eV_higher": 0.28, "net_spin_moment_mu_B": 1, "new_bonds_angstrom": {"Ga3–O103": 2.22, "Ga11–N271": 1.92, "O82–Al176": 2.19, "O97–Al187": 1.96, "O122–Al146": 1.92, "Al147–O233": 1.81, "Al150–O236": 2.13, "Al164–N271": 1.95, "Al178–O259": 1.81, "Al178–N271": 1.91}, "broken_bonds_angstrom": {"O82–Al149": 2.51, "O122–Al178": 3.85, "Al146–O213": 2.52, "Al147–O259": 2.8, "Al187–O249": 2.5}}, {"eV_higher": 0.73, "net_spin_moment_mu_B": 1, "new_bonds_angstrom": {"Ga11–O264": 2.07, "Ga11–N271": 1.92, "O98–Al182": 2.09, "Al164–N271": 1.93, "Al178–N271": 1.92, "Al192–O216": 1.87}, "broken_bonds_angstrom": {"Ga11–O216": 2.98, "O98–Al192": 2.5}}, {"eV_higher": 0.95, "net_spin_moment_mu_B": 1, "new_bonds_angstrom": {"Ga11–O264": 1.93, "Ga11–N271": 1.93, "O98–Al182": 2.07, "O139–Al141": 2.24, "Al164–N271": 1.91, "Al178–O199": 1.98, "Al178–N271": 1.94, "Al192–O216": 1.85}, "broken_bonds_angstrom": {"Ga11–O216": 3.12, "O98–Al192": 2.47, "Al141–O219": 2.68, "Al145–O199": 2.9, "Al146–O213": 2.64}}, {"eV_higher": 0.99, "net_spin_moment_mu_B": 1, "new_bonds_angstrom": {"Ga11–N271": 1.93, "Zn43–O264": 2.11, "Zn44–O264": 2.04, "O82–Al176": 2.16, "O97–Al187": 1.94, "O139–Al141": 2.19, "Al164–N271": 1.9, "Al178–O199": 1.79, "Al178–N271": 1.84}, "broken_bonds_angstrom": {"Zn43–O245": 2.62, "Zn44–O253": 3.12, "O82–Al149": 2.7, "Al141–O219": 2.61, "Al145–O199": 2.77, "Al146–O213": 2.71, "Al178–O264": 3.86, "Al187–O249": 2.58}}]}}, {"charge": "−1", "formation_energy_eV": {"HSE06": 6.98, "HISS": 7.76, "r²SCAN": 6.07}, "in_HSE06": {"net_spin_moment_mu_B": 0, "atoms": [{"atom": "N271", "bonds_angstrom": {"Al178": 1.819, "Al164": 1.84, "Ga11": 1.851}, "bond_angles_degrees": [96.8, 114.7, 131.7], "iao_charge": -1.11}, {"atom": "O82", "bonds_angstrom": {"Al172": 1.879, "Al153": 1.925, "Al176": 2.086, "Al171": 2.127}, "bond_angles_degrees": [87.8, 90.3, 94.2, 95.5, 97.5, 173.5], "iao_charge": -0.87, "iao_charge_in_the_clean_stack": -0.87}, {"atom": "Al149", "bonds_angstrom": {"O105": 1.738, "O204": 1.753, "O134": 1.756, "O130": 1.786}, "bond_angles_degrees": [93.0, 93.8, 114.1, 115.3, 117.9, 118.6], "iao_charge": 1.3, "iao_charge_in_the_clean_stack": 1.29}], "new_bonds_angstrom": {"Ga11–N271": 1.85, "O82–Al176": 2.09, "Al164–N271": 1.84, "Al178–N271": 1.82}, "broken_bonds_angstrom": {"O82–Al149": 2.64}, "largest_move_of_a_host_atom_angstrom": {"within 5 Å": 0.3, "beyond": 0.28}, "localised_orbitals": [{"eV": 0.52, "spin": "both", "filling": 1.0, "share_on_the_near_atoms": 0.78, "largest_shares": {"N271": 0.33, "O216": 0.21, "O112": 0.11, "O193": 0.06}}, {"eV": 1.24, "spin": "both", "filling": 1.0, "share_on_the_near_atoms": 0.95, "largest_shares": {"N271": 0.67}}], "included_correction_for_periodic_images_eV": 0.1, "near_atoms_angstrom": {"N271": [-0.22, -0.07, -0.16], "Al178": [0.85, -1.52, 0.09], "Al164": [-0.77, 1.26, 0.99], "Ga11": [0.59, 0.54, -1.71], "O122": [2.49, -1.02, 0.71], "O137": [-1.2, 0.59, 2.55], "O216": [0.47, 2.4], "O262": [0.23, -2.59, 1.34], "O264": [0.99, -2.41, -1.42], "O215": [0.29, 2.72, 1.31], "O106": [2.49, 0.78, -1.57], "O240": [-2.29, 2.07, 0.39], "O193": [-0.19, -0.3, -3.16], "Zn47": [-1.41, 2.74, -1.34], "Al183": [2.47, -0.19, 2.28], "O199": [1.05, -0.76, 3.17], "O61": [-3.29, -0.41, 0.93], "Al172": [-4.09, 1.16, 0.71], "O204": [-4.28, 1.51, -1.06], "Al153": [-2.98, 3.75, 0.76], "O134": [4.0, 2.69, -0.55], "Al171": [4.31, 2.2, 1.25], "O82": [-4.7, 2.91, 1.02], "Al176": [-4.33, 2.98, 3.07], "Al149": [5.49, 2.69, -1.48], "O130": [5.43, 2.18, -3.19], "O105": [-4.91, 4.27, -1.87]}}, "change of HSE06's formation energy in a cell of twice the area, eV": 0.0, "higher_forms_without_the_electronic_search": {"r²SCAN": [{"eV_higher": 0.37, "net_spin_moment_mu_B": 0, "new_bonds_angstrom": {"Ga3–O103": 2.19, "Ga11–N271": 1.84, "O82–Al176": 2.11, "O97–Al187": 1.97, "O122–Al146": 1.91, "Al147–O233": 1.83, "Al150–O236": 2.19, "Al164–N271": 1.85, "Al178–O259": 1.86, "Al178–N271": 1.82}, "broken_bonds_angstrom": {"O82–Al149": 2.59, "O122–Al178": 3.81, "Al146–O213": 2.54, "Al147–O259": 2.74, "Al187–O249": 2.48}}, {"eV_higher": 0.65, "net_spin_moment_mu_B": 0, "new_bonds_angstrom": {"Ga3–O103": 2.25, "Ga11–N271": 1.9, "Zn44–N271": 2.2, "O61–Al164": 1.94, "O82–Al176": 2.06, "Al164–N271": 1.83, "Al178–N271": 1.86}, "broken_bonds_angstrom": {"Zn44–O253": 2.67, "O82–Al149": 2.73, "Al164–O215": 2.88}}, {"eV_higher": 0.88, "net_spin_moment_mu_B": 0, "new_bonds_angstrom": {"Ga11–N271": 1.85, "Zn43–O264": 2.05, "Zn44–O264": 2.07, "O82–Al176": 2.11, "O139–Al141": 2.24, "Al164–N271": 1.81, "Al178–O199": 1.85, "Al178–N271": 1.76}, "broken_bonds_angstrom": {"Zn43–O245": 2.76, "Zn44–O253": 3.12, "O82–Al149": 2.73, "Al141–O219": 2.61, "Al145–O199": 2.65, "Al146–O213": 2.68, "Al178–O264": 3.81}}, {"eV_higher": 1.31, "net_spin_moment_mu_B": 0, "new_bonds_angstrom": {"Ga11–O264": 2.02, "Ga11–N271": 1.85, "Zn43–O264": 2.16, "O82–Al176": 2.15, "O98–Al182": 2.15, "Al164–N271": 1.83, "Al178–O199": 1.86, "Al178–N271": 1.78, "Al192–O216": 1.85}, "broken_bonds_angstrom": {"Ga11–O216": 3.12, "Zn43–O245": 2.6, "O82–Al149": 2.63, "O98–Al192": 2.48, "Al141–O219": 2.49, "Al146–O213": 2.56, "Al178–O264": 3.51}}]}}], "to_add_to_HSE06's_formation_energies_eV": {"with O from amorphous Al₂O₃ that is in equilibrium with the element Al": -5.0}, "charges_tried_and_not_held": {"r²SCAN": {"+2": "the charge or a change of bonds went elsewhere in the stack"}}, "agreement_of_the_functionals": {"formation_energies_of_one_sign": "6 of 7"}, "run_times": ["r²SCAN relaxation in our DFT code, 33 runs (270 atoms): 85 to 1,283 s each on 16 vCPUs (AMD EPYC, Intel Xeon).", "search of the defect's forms with the learned potential PET-MAD, 2 runs (270 atoms): 329 to 541 s each on 16 vCPUs (AMD EPYC).", "r²SCAN single point with a search for lower states in our DFT code, 4 runs (270 atoms): 137 to 269 s each on 16 vCPUs (AMD EPYC, Intel Xeon).", "r²SCAN rough single points on the proposed forms in our DFT code, 4 runs (270 atoms): 109 to 341 s each on 16 vCPUs (AMD EPYC, Intel Xeon).", "relaxations with a learned potential, and not DFT, 6 runs (270 atoms): 7 to 21 s each on one shared H100.", "HSE06 relaxation in our DFT code, 9 runs (270 to 540 atoms): 13 to 108 s each on one H200.", "HSE06 single point with a search for lower states in our DFT code (270 atoms): 588 s on 32 vCPUs (AMD EPYC).", "HSE06 single point with a search for lower states in our DFT code, 6 runs (270 atoms): 36 to 122 s each on one H200.", "HSE06 relaxation in our DFT code, 2 runs (270 atoms): 3,270 to 4,870 s each on 16 vCPUs (Intel Xeon).", "HSE06 relaxation in our DFT code, 10 runs (270 to 540 atoms): 25 to 461 s each on one H100.", "HSE06 single point with a search for lower states in our DFT code, 8 runs (270 atoms): 37 to 111 s each on one H100.", "HISS single point with a search for lower states in our DFT code, 2 runs (270 atoms): 58 to 77 s each on one H100.", "HISS single point with a search for lower states in our DFT code (270 atoms): 559 s on 32 vCPUs (AMD EPYC).", "HISS single point with a search for lower states in our DFT code, 5 runs (270 atoms): 48 to 154 s each on one H200.", "TASK single point with a search for lower states in our DFT code, 2 runs (270 atoms): 15 to 22 s each on one H100.", "TASK single point with a search for lower states in our DFT code, 6 runs (270 atoms): 145 to 514 s each on 16 vCPUs (AMD EPYC, Intel Xeon)."]}